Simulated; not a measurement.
{"formula": "Rb2CdThS4", "space_group": "P2/m", "property": "electric field gradients and quadrupole couplings", "method": {"name": "r²SCAN+rVV10", "program": "dft", "known_error": "In our tests on 74 crystals, 83 quadrupole couplings of various elements lay typically 10% from the measured ones, and within 25% four times in five, though small ones can be far off."}, "notes": ["The gradients are for atoms at rest. Vzz is the tensor's principal value of largest size. A coupling is the size of eQVzz/h, for the isotope's tabulated quadrupole moment Q (Stone, IAEA, INDC(NDS)-0833, 2021). A site's number counts its element's sites in the structure's order.", "Spin–orbit coupling is left out, which can move the gradients at and beside Th. In our tests it moved some heavy elements' by next to nothing, and Bi's in Bi₂Se₃ by over half.", "We haven't compared a gradient at Th with measurement, so the known error doesn't cover it.", "The remaining notes are on the crystal's structure and ground state.", "The gap in r²SCAN+rVV10 is typically 20 to 30% too narrow, by our tests."], "structure": {"cell": {"a": 6.969, "b": 4.147, "c": 8.062, "beta": 108.39}, "sites": [["Rb", "1a", 0, 0, 0], ["Rb", "1e", 0.5, 0.5, 0], ["Cd", "1f", 0, 0.5, 0.5], ["Th", "1g", 0.5, 0, 0.5], ["S", "2m", 0.2286, 0, 0.6901], ["S", "2n", 0.2736, 0.5, 0.2964]], "relaxed_in": "r²SCAN+rVV10", "starting_structure": "a calculated one from the Alexandria database"}, "values": {"sites": {"Rb1": {"Vzz_1e21_V_per_m2": -6.55, "asymmetry": 0.16, "Vzz_axis": "at 47° to its shortest bond (to S)", "isotope": "87Rb", "quadrupole_coupling_size_MHz": 21.1, "highest_NQR_line_MHz": 10.6}, "Rb2": {"Vzz_1e21_V_per_m2": -6.76, "asymmetry": 0.11, "Vzz_axis": "at 41° to its shortest bond (to S)", "isotope": "87Rb", "quadrupole_coupling_size_MHz": 21.8, "highest_NQR_line_MHz": 10.9}, "Cd": {"Vzz_1e21_V_per_m2": 5.66, "asymmetry": 0.54}, "Th": {"Vzz_1e21_V_per_m2": 14.0, "asymmetry": 0.16, "isotope": "229Th", "quadrupole_coupling_size_MHz": 1054, "highest_NQR_line_MHz": 315}, "S1": {"Vzz_1e21_V_per_m2": -4.75, "asymmetry": 0.68, "isotope": "33S", "quadrupole_coupling_size_MHz": 7.96, "highest_NQR_line_MHz": 4.28}, "S2": {"Vzz_1e21_V_per_m2": 1.94, "asymmetry": 0.12, "isotope": "33S", "quadrupole_coupling_size_MHz": 3.26, "highest_NQR_line_MHz": 1.64}}}, "ground_state": {"method": "r²SCAN+rVV10", "program": "dft", "energy_above_hull_meV_per_atom": 38, "magnetic_order": "none"}, "run_times": {"this_property": ["r²SCAN+rVV10 single point with electric field gradients (8 atoms, 180 k-points): 11 s on 4 vCPUs (AMD EPYC)."]}}